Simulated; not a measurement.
{"formula": "Y4Pd2Cu", "space_group": "R-3m", "property": "relaxed structure and formation energy", "method": {"name": "r²SCAN", "program": "dft", "known_error": "On alloys and other crystals with few anions or none in our tests, it missed measured formation enthalpies by 0.05 eV per atom and volumes by 1.5% on average. Its competing phases and elements may have used any of our builds. Put on one zero, their energies agreed within 0.13 meV per atom in nine of ten, but about one magnetic run in fifty ended in another state."}, "notes": ["A learned potential took the relaxation's first steps, and DFT finished it. No distortion of lower symmetry was looked for, except any that an order of spins or orbitals brings, so the crystal may be unstable against one.", "The hull is built from a list of measured and predicted phases of these elements, in the same method. Most of those were relaxed by a learned potential and then loosely by DFT, which in a few left the potential's cell as it was.", "In our tests the cohesive energies of 22 transition metals missed by 0.4 eV per atom on average, and a compound carries its elements' errors in proportion.", "The states at the Fermi level are averaged over about 0.1 eV.", "A label such as Y1 counts that element's sites, in the structure's order.", "The formation energy is relative to hcp Y (ferromagnetic in r²SCAN, unlike the real metal; the moments lower that metal by about 40 meV per Y atom), fcc Pd (ferromagnetic in r²SCAN, unlike the real metal; the moments lower that metal by about 10 meV per Pd atom) and fcc Cu.", "Our list of phases has no other structure of this formula, so none was compared."], "structure": {"cell": {"a": 4.906, "c": 24.026}, "sites": [["Y", "6c", 0, 0, 0.125], ["Y", "6c", 0, 0, 0.3751], ["Pd", "6c", 0, 0, 0.2496], ["Cu", "3a", 0, 0, 0]], "relaxed_in": "r²SCAN", "before_relaxation": {"source": "a calculated one from the Alexandria database", "space_group": "R-3m", "cell": {"a": 4.941, "c": 24.108}, "sites": [["Y", "6c", 0, 0, 0.1252], ["Y", "6c", 0, 0, 0.3753], ["Pd", "6c", 0, 0, 0.2493], ["Cu", "3a", 0, 0, 0]]}}, "values": {"formation_energy_eV_per_atom": -0.527, "energy_above_hull_meV_per_atom": 80, "cohesive_energy_eV_per_atom": 4.61, "band_gap_eV": 0.0, "states_at_fermi_level_per_eV_per_atom": 0.6, "unenhanced_sommerfeld_coefficient_mJ_per_K2_per_mol_of_atoms": 1.4, "density_g_per_cm3": 6.29, "volume_Å3_per_atom": 23.85, "magnetic_order": "none", "dimensions_of_bonding": 3, "is_polar": false, "nearest_neighbours_Å": {"Y–Pd": 2.99, "Y–Cu": 3.0}, "neighbours": {"Y1": "4 Pd (1 at 2.99 and 3 at 3.00 Å), 1 Cu at 3.00 Å and 6 Y at 3.47 Å", "Y2": "3 Cu at 3.00 Å, 4 Pd (3 at 3.01 and 1 at 3.02 Å) and 6 Y at 3.47 Å", "Pd": "8 Y at 2.99 to 3.02 Å and 3 Cu at 3.47 Å", "Cu": "8 Y at 3.00 Å and 6 Pd at 3.47 Å"}, "lowest_mixture_of_other_formulas": [{"formula": "Y2PdCu", "space_group": "P2_1/m", "share_of_atoms": 0.571, "formation_energy_eV_per_atom": -0.591, "structure_is_from": "OQMD"}, {"formula": "Y3Pd", "space_group": "Pnma", "share_of_atoms": 0.286, "formation_energy_eV_per_atom": -0.481, "structure_is_from": "the Materials Project"}, {"formula": "YPd", "space_group": "Cmcm", "share_of_atoms": 0.143, "formation_energy_eV_per_atom": -0.921, "structure_is_from": "the Materials Project"}], "energy_above_that_mixture_meV_per_atom": 80}, "notes_on_the_results": {"notes": ["No lower state came from starting with parallel or opposed spins."]}, "run_times": {"relaxation_and_ground_state": ["The learned potential PET-MAD, first guess at the structure, which DFT may not use (7 atoms): 16 s on 4 vCPUs (AMD EPYC).", "r²SCAN single point, 11 runs (7 atoms): from 7 s (196 k-points, light settings) to 18 s (196 k-points, spin-polarised, light settings) on 4 vCPUs, summing to 2.3 min.", "r²SCAN relaxation (7 atoms, 256 k-points, 5 steps): 18 s on 4 vCPUs (AMD EPYC).", "r²SCAN single point with band energies (7 atoms, 256 k-points, bands at 150 k-points): 20 s on 4 vCPUs (Intel Xeon).", "Together these used 13 vCPU-minutes."]}}